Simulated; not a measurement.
{"film": "amorphous In–Ga–Zn oxide (In:Ga:Zn = 1:1:4)", "defect": "an oxygen vacancy", "method": "Plane-wave PAW DFT in VASP 6.6.1, with the potentials In_d, Ga_d_GW, Zn, O and H, at 450 eV, in a periodic amorphous cell of about 72 metal atoms, made self-consistent at the one k-point (¼, ¼, ¼). Each run begins with a rough one in PBEsol, which in a charged cell gives a BRMIX warning, as it starts from neutral atoms. Every run is a single point at a structure that r²SCAN relaxed in our DFT code, in a cell that a learned potential had quenched. A defect's structure is a minimum from a search about one site. It needn't be the lowest there, nor its charge the stable one. The cell has one defect for about 100 O, and a uniform background cancels any charge. Its O are matched to the perfect film's by the least movement, which also names any vacant site, and a distance from the defect is from the nearest of that site and its H. r²SCAN and LAK are meta-GGAs, and HSE06 is a screened hybrid. A shift is a core electron's binding energy, as XPS sees it, less its element's mean in the perfect cell. An initial-state shift has no hole, and is that of the depth of r²SCAN's 1s level, for the metals too. A shift with the hole comes from the cost in total energy of taking an electron from one atom's O 1s, In 3d, Ga 2p or Zn 2p shell and out of the cell, while the valence electrons relax, without spin, and the atoms and the other core electrons are held. That cost less the 1s level's depth is set against its mean over eight O, or two atoms of that metal, drawn at random from the perfect cell, and the difference is added to the initial-state shift. A defect's cell is aligned with the perfect one on the levels of the half of the atoms that lie furthest from the defect. The atoms described are any hydroxyl's O, the nearest metal to any H on metal and, where electrons are trapped, the nearby metal or pair of metals whose spheres gain most s electrons in r²SCAN. Beside an H, those must also match the metals that hold the electrons in our DFT code. If that leaves no O or no metal, the most changed one is added, which is that within 4 Å whose 1s level the defect moves most, up or down. In, Ga and Zn count as bonded to O within 2.65, 2.35 and 2.5 Å, and to H within 2.45, 2.2 and 2.25, and H to O within 1.3.", "film's_making": "The film is modelled by 6 cubic, periodic and stoichiometric cells of 156 atoms, with no surface and no hydrogen of their own. A learned potential cooled each from a melt, at 10 K/ps from 1,900 to 700 K, at no pressure. 2 more of this film's cells were dropped for beginning to crystallise. r²SCAN relaxed the cells to zero pressure, though a cube keeps a shear stress of about 1 GPa, and aged them: it put a vacancy (neutral, and +2) or a proton at each O, or a hydride beside each metal atom, relaxed, undid that and relaxed again, and kept any form that was over 0.04 eV lower with no O–O or metal–metal bond. A wider search can still find lower ones. A sputtered or ALD film isn't made so, and its structure may differ.", "known_errors": "An initial-state shift can have the wrong sign beside a defect: in our first 450 or so defects, r²SCAN's hole added 0.4 to 1.0 eV at a hydroxyl, and took 0.3 to 1.0 eV from a metal with trapped electrons, 0.2 ± 0.1 from a hydride's metal and 0.1 ± 0.2 from an O beside a vacancy. Beside a charged defect that was alone, with no free carriers, the shifts would be roughly 0.2 eV higher for each positive charge and lower for each negative one, which can be 100% of them, and that isn't added. The few drawn atoms leave the zero of the shifts with a hole unsure by about 0.04 eV, or 8% of a shift of 0.5 eV. In five defects' cells, a cutoff of 600 eV or four k-points moved r²SCAN's shifts by at most 0.01 eV, or 2% of their mean size. Between gases, such shifts were within about 5% of those of PySCF with all electrons, though each metal had only two or three gases. No larger cell was tried, and no second code has repeated a film.", "lab_check": "Against hydroxyls' measured O 1s shifts in eight crystalline hydroxides and oxyhydroxides, r²SCAN's were 14% (0.16 eV) off on average, mostly too small, which passes our bar of 25%. LAK's and HSE06's were 12% off. In amorphous InGaZnO₄, ZnGa₂O₄ and ZnAl₂O₄, seven separations of O 1s from a metal's line, less the same in that metal's own oxide, were 92% (0.23 eV) off in r²SCAN, which misses that bar, though the sources themselves scatter by 0.1 to 0.3 eV. The shifts of metal–metal bonds in GaSe and InSe had the right sign and were 33% too small, but are too few for a test. No shift at a vacancy or a hydride was checked.", "series": "XPS shifts: oxygen vacancies in amorphous In–Ga–Zn oxide (In:Ga:Zn = 1:1:4)", "cell": {"name": "cell 4, site 133", "atoms_with_no_defect": "In12 Ga12 Zn48 O84", "side_Å": 12.52, "film's_density_g/cm³": 5.7}, "charge": "+2", "metals_about_the_vacant_site_in_the_perfect_film": "Zn4", "atoms_within_4_Å_of_the_defect_or_described_below,_by_their_numbers_in_this_cell,_xyz_in_Å": "the vacant site: 0.00 0.00 0.00; O 110: -0.04 -1.21 -1.51; Zn 33: 1.68 -0.22 -1.13; Zn 48: -1.70 -1.18 -0.27; Zn 63: -0.25 1.45 1.59; O 134: 0.49 -0.33 2.36; O 106: 2.23 -1.37 0.53; Zn 56: 0.77 -2.16 1.59; O 104: -0.77 -2.82 0.58; O 124: -2.65 -0.62 1.30; O 99: 2.27 1.68 -1.16; O 138: 0.80 2.93 0.99; O 133: -2.04 2.27 1.05; Zn 49: 0.42 -3.14 -1.00; Zn 67: 0.79 3.06 -1.02; Zn 64: -1.36 -0.81 -2.96; O 108: -2.90 -0.59 -1.79; In 3: 3.16 -0.13 1.94; O 152: -2.34 2.47 -1.85; O 81: 2.95 -1.37 -2.17; Ga 13: -0.22 0.24 3.98; O 74: 1.45 0.62 -3.67", "atoms": [{"line": "O 1s of atom 110", "is": "the most changed O within 4 Å", "neighbours_(and_how_many_O_each_metal_has)": "Zn at 2.01 Å (4 O), Zn at 2.02 Å (4 O), Zn at 2.05 Å (4 O), Zn at 2.07 Å (4 O)", "from_the_defect_Å": 1.93, "in_the_perfect_film": "Zn at 1.98 Å (4 O), Zn at 1.98 Å (4 O), Zn at 2.04 Å (5 O), In at 2.27 Å (6 O)", "moved_from_there_Å": 1.17, "initial-state_shift_in_r²SCAN_eV": 0.16, "of_which_the_change_from_the_perfect_film_eV": 0.56, "shift_with_the_hole_eV": {"r²SCAN": -0.06, "LAK": -0.06, "HSE06": -0.08}}, {"line": "Zn 2p of atom 63", "is": "the most changed metal within 4 Å", "neighbours": "O at 1.91, 2.05, 2.05 and 2.07 Å; nearest metal Ga at 2.68 Å", "from_the_defect_Å": 2.16, "in_the_perfect_film": "O at 1.89, 1.94, 2.01 and 2.03 Å; nearest metal In at 3.02 Å", "moved_from_there_Å": 0.6, "initial-state_shift_in_r²SCAN_eV": 0.46, "of_which_the_change_from_the_perfect_film_eV": 0.64, "shift_with_the_hole_eV": {"r²SCAN": 0.44, "LAK": 0.47, "HSE06": 0.47}}], "other_atoms_within_4_Å": {"columns": "the atom (and its neighbours), its distance from the defect in Å, its initial-state shift in r²SCAN, and the change in that from the perfect film, in eV", "rows": ["Zn 33 (4 O) 2.04 -0.09 0.12", "Zn 48 (4 O) 2.08 0.18 0.22", "O 134 (GaZn2, was InGaZn2) 2.44 0.34 0.18", "O 106 (InZn3) 2.67 0.03 0.32", "Zn 56 (4 O) 2.79 0.52 0.42", "O 104 (InZn3) 2.98 0.36 -0.20", "O 124 (GaZn2) 3.01 -0.37 0.00", "O 99 (Zn4) 3.05 -0.06 0.24", "O 138 (InZn3) 3.20 -0.15 0.14", "O 133 (InGaZn2) 3.23 0.21 0.11", "Zn 49 (4 O) 3.32 0.50 0.24", "Zn 67 (4 O, was 5 O) 3.33 0.44 0.17", "Zn 64 (4 O) 3.36 0.27 -0.13", "O 108 (Zn4) 3.46 -0.44 -0.40", "In 3 (4 O, was 5 O) 3.71 -0.21 0.16", "O 152 (GaZn2) 3.87 -0.55 -0.01", "O 81 (Zn4) 3.91 -0.36 0.23", "Ga 13 (4 O) 3.99 -0.07 -0.19", "O 74 (GaZn2) 4.00 -0.47 -0.02"]}, "initial-state_shifts_in_r²SCAN_of_the_cell's_83_O": {"mean_change_from_the_perfect_film_of_the_12_within_4_Å_eV": 0.1, "greatest_eV": {"here": 1.28, "at_the_same_sites_in_the_perfect_film": 1.42}, "number_over_+0.8_eV": {"here": 3, "at_the_same_sites_in_the_perfect_film": 3}}, "rough_addition_to_the_shifts_beside_the_defect_if_it_were_alone,_with_no_background_or_free_carriers,_as_a_point_charge_in_the_film's_calculated_static_permittivity_eV": 0.44, "mean_seconds_for_one_hole_on_16_vCPUs,_with_the_last_two_starting_from_r²SCAN's_orbitals": {"the start in PBEsol": 234, "r²SCAN": 405, "LAK": 512, "HSE06": 2946}, "run_times": ["r²SCAN ground state, with core levels and field gradients, in VASP, 2 runs (155 to 156 atoms): 666 to 846 s each on 16 vCPUs (AMD EPYC, Intel Xeon).", "single points with a core hole in r²SCAN, then LAK, then HSE06, in VASP, 2 runs (155 atoms): 3,813 to 4,386 s each on 16 vCPUs (AMD EPYC, Intel Xeon).", "LAK ground state, with core levels and field gradients, in VASP (155 atoms): 675 s on 16 vCPUs (AMD EPYC).", "HSE06 ground state, with core levels and field gradients, in VASP (155 atoms): 3,258 s on 16 vCPUs (AMD EPYC)."]}